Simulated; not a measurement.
{"formula": "K2GeSi3O9", "space_group": "P6_3/m", "property": "refractive index and optical absorption", "method": {"name": "r²SCAN by independent particles, moved to HSE06's gap, without excitons, local fields, phonons or spin–orbit coupling", "program": "dft", "known_error": "In our tests on 54 crystals with direct gaps over 1.2 eV, it missed the refractive index measured below the gap by 3% on average, while Abbe numbers were about a quarter too high, and absorption near the edge was often only half the measured."}, "notes": ["The onsets share the error of HSE06's gap. In our tests on 19 crystals other than halides to which it gave over 6 eV, HSE06 missed the measured gap, mostly an edge of absorption, by 0.65 eV on average, and was usually too narrow.", "The remaining notes are on the crystal's structure and ground state.", "The gap in r²SCAN is typically 20 to 30% too narrow, by our tests."], "structure": {"cell": {"a": 6.701, "c": 9.73}, "sites": [["K", "4f", "1/3", "2/3", 0.0567], ["Ge", "2b", 0, 0, 0], ["Si", "6h", 0.371, 0.1292, 0.25], ["O", "6h", 0.4887, 0.4112, 0.25], ["O", "12i", 0.018, 0.7779, 0.6088]], "relaxed_in": "r²SCAN", "starting_structure": "a guess, made by putting other elements into another crystal's structure, and relaxing or resizing it with learned potentials"}, "values": {"refractive_index_at_long_wavelengths": 1.61, "electronic_permittivity": 2.59, "refractive_index_at_589_nm": 1.62, "refractive_index_at_589_nm_by_polarisation": {"across c": 1.62, "along c": 1.63}, "birefringence_at_long_wavelengths": 0.012, "birefringence_at_589_nm": 0.012, "abbe_number": 79, "onset_of_direct_absorption_at_1_per_μm_eV": 7.48, "onset_above_band_gap_eV": 1.19, "onset_of_direct_absorption_at_10_per_μm_eV": 8.05, "direct_absorption_at_589_nm_per_μm": 0, "efficiency_of_an_ideal_solar_cell_0.5_μm_thick_by_direct_absorption_percent": 0.0}, "ground_state": {"method": "r²SCAN", "program": "dft", "energy_above_hull_meV_per_atom": 0, "magnetic_order": "none"}, "notes_on_the_results": {"notes": ["Every transition is moved up by 1.15 eV, which makes the least direct gap 6.64 eV, as in HSE06. The band gap in HSE06 is 6.30 eV, and without phonons nothing is absorbed between the two.", "The transition across r²SCAN's least direct gap, at Γ, is forbidden or nearly so: its Kane energy 2|p|²/m is under 0.01 eV. The first transition at that point whose mean Kane energy is 1 eV or more lies 0.90 eV higher.", "Direct absorption that is under 1 per μm, but can still matter in a thick piece, begins at the least direct gap of 6.64 eV.", "Some polarisation reaches 1 per μm at 7.18 eV, and at 7.53 eV all of them do, a spread of 0.35 eV. By axis, it is first reached at 7.53 eV across c and 7.18 eV along c.", "Up to 14 eV, the mean ε₂, smoothed by 0.1 eV, has peaks of 1.1 at 9.2 eV, 3.1 at 10.9 eV and 3.2 at 12.2 eV."]}, "run_times": {"this_property": ["HSE06 single point with band energies (30 atoms, 18 k-points, bands at 2 k-points): 23 s on 16 vCPUs (AMD EPYC).", "r²SCAN single point with independent-particle optics (30 atoms, 75 k-points, 182 bands, k·p interpolation between the k-points): 1.9 min on 4 vCPUs (Intel Xeon).", "r²SCAN single point with independent-particle optics (30 atoms, 75 k-points, 1 k-point for the optics, 54 empty bands): 36 s on 4 vCPUs (Intel Xeon).", "Together these used 16 vCPU-minutes."]}}